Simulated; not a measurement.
{"title": "A matched pair for the selective deposition of Ru: Ru(EtCp)₂, with SiMe₃(NEt₂) as the inhibitor, on Ru(0001) and on SiO₂", "precursor": "Ru(EtCp)₂ [bis(ethylcyclopentadienyl)ruthenium]", "inhibitor": "SiMe₃(NEt₂) [(diethylamino)trimethylsilane]", "co-reactant": "H₂ [hydrogen]", "series": ["Selective deposition: Ru(EtCp)₂ [bis(ethylcyclopentadienyl)ruthenium], after each inhibitor, on two surfaces. The first is bare Ru(0001), and the second is amorphous SiO₂ with 4.1 OH per nm²"], "method": "Plane-wave PAW DFT, on periodic slabs. Learned potentials quenched any glass and proposed the poses and paths, and r²SCAN+rVV10 refined the lowest, so it gives the structures, bond lengths and charges. The other functionals' energies are single points on those structures, with hybrids only where the slab has a gap. A lower pose or path may exist, and only a few sorts of first reaction were searched. On a layer those were up to three sorts at what is left of the surface, and one attack on the inhibitor.", "known_errors": "Such calculations failed our test of whether they predict a measured selectivity. A kinetic rule, which we fixed beforehand, turned their energies into a call of growth on one surface, on the other, or with no selectivity. It was right for 22 of 50 published cases (44%), where always saying “no selectivity” is right for 25. Of the 25 selective cases it got 6 and had 3 backwards, and it called 9 of the other 25 selective. Where all the functionals agreed it was right for 19 of 38. On 24 further cases it got 11, as does that same guess. This tests the slabs, the energies and that rule together, and says nothing of any one energy's accuracy. The simpler comparisons of rates that are given here weren't tested themselves, and neither they nor the methods' agreement should be read as a forecast of whether or where a film grows. Each surface is one small, ideal patch, which is taken to stay as it is. A rate is that of the most reactive site that was found, however scarce, so a face with few such sites can seem as reactive as one with many. Steps, grain boundaries, dirt, later reactions, the precursor's decomposition in the gas and the growth of nuclei are left out, so a ratio of first steps' rates isn't a film's selectivity. This method's transition states missed our check against measurements: r²SCAN+rVV10 put 18 of 19, mostly of small molecules on silicon and metals, lower against the gas than experiments do, and was off by 0.38 eV on average (76% of their mean size, or 3.7 decades in a rate at 250 °C), and rev-vdW-DF2 by 0.30 eV (59%). A second check judged r²SCAN+rVV10's mean errors by pass marks that we fixed beforehand. Its measurements are mostly of small molecules, and its desorptions mostly of weakly bound ones, near 200 K. The 55 free-energy barriers to desorption from metals were 22% off, mostly too high, which passes, but is no better than guessing one value for all (rev-vdW-DF2 was 30% off, mostly too low, and misses). Without Au and Ag r²SCAN+rVV10's error is 32%, which would miss. The 31 on bare oxides and graphite were 18% off, which passes (rev-vdW-DF2 was 29% off, and misses). The 20 prefactors of desorption were 1.5 decades off, mostly too high, which only just passes, but is no better than guessing one value for all. The 16 free-energy barriers to a first reaction on metals were 26% off, mostly too low, which misses (rev-vdW-DF2 was 26% off, mostly too low, and misses). The 14 free-energy barriers to a layer's decomposition on metals were 51% off, mostly too high, which misses, and is no better than guessing one value for all (rev-vdW-DF2 was 50% off, and misses). The worst was four times too high, in a perfect layer that left its fragments no free site, and 3 more layers gave no value. The 10 chances that a precursor reacts at a collision were 4.2 decades off, too high in 8, which misses, and is no better than guessing one value for all (rev-vdW-DF2 was 4.0 decades off, too high in 8, and misses). About half of those references are our estimates from the dose that saturates a face, whereas the calculation is for its best site. The 12 chances that H₂ or CH₄ reacts at a collision with a metal were 1.6 decades off, too high in 12, which passes (rev-vdW-DF2 was 1.0 decades off, too high in 10, and passes). The 43 full layers' densities were 27% off, which misses. On metals the outcome was right for 42 of 43 molecules that react on heating, and 18 of 27 that leave whole, which misses. Another 5 of its slowest cases hadn't ended. No rate was checked for a precursor of Mo, Ru or Hf, on a native oxide, or for any precursor on a layer. The SiO₂ slab isn't in its lowest form. The values here count from the slab as it was prepared, unless they say otherwise.", "definitions": "Energies are electronic ones, in eV, with no zero-point term. A binding energy, a top and a reaction energy count from the surface and the molecule apart, and are negative where they lie lower. A reaction's top is its highest saddle, or what stands in for one, and its products may lie higher still. Its barrier is that top above the whole molecule's bound state, as it's given. No barrier was searched between that state and the gas or a path's start, so the desorption barrier is taken as the binding's size. A reaction's values are those of the site where its path was followed, and its product may lie lower at another. A table of the fastest reaction's rates takes each method's own fastest at each temperature. But on a layer each reaction's way in from the gas was followed too, and gives the top where it's the harder step. A layer's loss counts from the intact layer, with any co-reactant apart. It's that of one of the better-held molecules, so a weaker one may go sooner, and the last ones later. A method that has no value for it is given r²SCAN+rVV10's in the fates. Those and the uptakes are a freshly dosed layer's, before any co-reactant. A star marks what is bound to the surface, and ·H a molecule or ligand that has taken up a hydrogen.", "rates": {"about": "Rates are by transition-state theory, from each named method's energies on r²SCAN+rVV10's structures, with a value for each temperature. The spread is the range of the methods' logarithms. rev-vdW-DF2 and optB88-vdW are close kin, so their agreement shows little. Gases are ideal, with their translation, rigid rotation, symmetry number and spin. Calculated vibrations are r²SCAN+rVV10's harmonic ones, of the whole molecule and of the surface's light atoms that it engages. A small imaginary one counts as real, and any under 50 cm⁻¹ is raised to that. Estimated vibrations come from a rule of ours, which turns a gas's rigid motions into soft vibrations and is fitted to calculated ones, so their prefactors are only typical ones. On 919 calculated states, most of them outside that fit, it misses the free energy's thermal part by 12% on average (about 13-fold in a rate at 280 °C), and by far more with bulky ligands, so it's shifted to match a like calculated state where there is one. For a bulky precursor that is bonded or reacting on an insulator's layer, that shift instead comes from fits of ours to how tightly its structure is held, made on about 4,000 calculated states. With each face left out in turn, they miss those states' thermal part by 5% on average (about threefold in a rate at 250 °C). They're less sure in the most crowded states, and at a top that is no saddle. On a conductor's layer the same fits are used, and are less sure, since they were made on insulators. They're corrected there by half of their mean miss on the clean face, for that precursor or else for others. Every site is taken to cover 0.2 nm², to match the calculated one, to ignore its neighbours and to trap each molecule that strikes it while it's empty. Desorption follows from that by detailed balance. “At once” marks a constant over kT/h, about 10¹³ s⁻¹, where this theory fails and no spread is given. A reaction's rate is how fast an unreacted site is converted for good, if that were its only reaction. A product can fall back until its by-product leaves, or until a further step uses it up, which is assumed to take a second. Only the time that a site spends unreacted is counted, so a rate can exceed that step's. A layer's group that leaves as a molecule counts as lost only once it's in the gas. An H atom that splits off an arriving molecule on a metal is assumed not to return. The rate includes the wait for a molecule, so it can't exceed the collisions, and methods that all reach that limit may still differ on the barrier. Tunnelling, other conformers and a weakly bound molecule's free gliding are left out, so the spread isn't the whole error. These are single steps on an ideal face, and not rates of growth.", "celsius": [150, 250, 350], "pressures_Pa": {"precursor": 10, "inhibitor": 100, "co-reactant": 100}}, "surfaces": {"Ru(0001)": {"is": "bare Ru(0001)", "work_function_eV": {"r²SCAN+rVV10": 5.15}}, "SiO₂": {"is": "amorphous SiO₂ with 4.1 OH per nm²", "note": "This is one patch of 1.5 nm² of one glass, whose sites differ from each other and from other patches'. It has strained small rings, and hollows about 5 Å deep.", "slab's_band_edges_from_the_vacuum_eV": {"r²SCAN+rVV10": {"highest_filled": -8.15, "lowest_empty": -1.93}, "HSE06-D3(BJ)": {"highest_filled": -9.09, "lowest_empty": -1.75}}}}, "precursor_on_the_clean_surfaces": {"Ru(0001)": {"cell": "1.01 nm², 64 atoms before the gas, 3×3 k-points and 510 eV", "doubts": ["Some of these results are doubtful; see the notes after them."], "whole_molecule": {"held_by": "3 bonds between its Ru and the face's Ru and 5 bonds between its C and the face's Ru", "shortest_distances_Å": {"its Ru to the face's Ru": 2.56, "its C to the face's Ru": 2.14}, "its_most_stretched_bond": "Ru–C, by 114%", "bader_charge_of_the_bound_molecule_e": -0.38, "binding_energy_eV": {"r²SCAN+rVV10": -3.15, "rev-vdW-DF2": -2.7, "optB88-vdW": -2.62, "spread": "0.53 eV (17%)"}, "vibrations": "calculated", "desorption": {"log10_prefactor_per_second_at_250_C": 18.1, "log10_rate_constant_per_second": {"r²SCAN+rVV10": [-20.3, -13.0, -8.0], "rev-vdW-DF2": [-15.0, -8.6, -4.3], "optB88-vdW": [-14.0, -7.9, -3.7], "spread": [6.3, 5.1, 4.3]}}}, "fastest_reaction_by_r²SCAN+rVV10_at_250_C": {"equation": "Ru(EtCp)₂ → C₁₄H₁₇Ru* + H*, by C–H scission", "doubts": ["Its top is the highest structure on the lowest way through all that DFT's search calculated, and may be no true saddle.", "Some of these results are doubtful; see the notes after them."], "sort": "scission of one of its C–H bonds", "lengths_at_its_top_Å": {"C–H, parting": 1.44}, "bader_charge_of_the_gas's_atoms_at_its_end_e": -0.59, "reaction_energy_eV": {"r²SCAN+rVV10": -3.94, "rev-vdW-DF2": -3.44, "optB88-vdW": -3.31, "spread": "0.63 eV (16%)"}, "vibrations": "calculated", "log10_prefactor_per_second_at_250_C": 13.0, "notes_on_the_results": {"doubts": ["An approximate top stands in for its transition state, so its rate is rough.", "On its path the molecule comes near its periodic image, so the values include that contact."]}}, "other_reactions": [{"equation": "Ru(EtCp)₂ → Ru(EtCp)* + EtCp*", "no_result": "DFT followed it, but its top, its product or its rate was unsound, so its values are left out. As calculated it wasn't clearly faster than those that are given, though it might be."}], "notes_on_the_results": {"doubts": ["The bound molecule comes within 2.3 Å of its periodic image, so its energy includes that contact.", "The bound molecule has a bond far longer than in the gas (Ru–C, by 114%), so it's only loosely called whole. Its binding, and the barriers that count from it, are those of a molecule that has already opened or partly come apart."]}}, "SiO₂": "It isn't given here."}, "inhibitor_on_the_clean_surfaces": {"Ru(0001)": {"cell": "1.01 nm², 64 atoms before the gas, 3×3 k-points and 510 eV", "whole_molecule": {"held_by": "no bond or hydrogen bond, going by distances", "shortest_distances_Å": {"its H to the face's Ru": 2.09}, "its_most_stretched_bond": "Si–N, by 5%", "bader_charge_of_the_bound_molecule_e": 0.03, "binding_energy_eV": {"r²SCAN+rVV10": -1.35, "rev-vdW-DF2": -0.97, "optB88-vdW": -1.05, "spread": "0.38 eV (28%)"}, "vibrations": "calculated", "desorption": {"log10_prefactor_per_second_at_250_C": 19.0, "log10_rate_constant_per_second": {"r²SCAN+rVV10": [3.0, 6.1, 8.1], "rev-vdW-DF2": [7.5, 9.7, 11.2], "optB88-vdW": [6.5, 8.9, 10.5], "spread": [4.5, 3.6, 3.1]}}}, "fastest_reaction_by_r²SCAN+rVV10_at_250_C": {"equation": "SiMe₃(NEt₂) → C₇H₁₈NSi* + H*, by C–H scission", "doubts": ["Some of these results are doubtful; see the notes after them."], "sort": "scission of one of its C–H bonds", "lengths_at_its_top_Å": {"C–H, parting": 1.43}, "bader_charge_of_the_gas's_atoms_at_its_end_e": -0.61, "reaction_energy_eV": {"r²SCAN+rVV10": -2.11, "rev-vdW-DF2": -1.62, "optB88-vdW": -1.49, "spread": "0.62 eV (29%)"}, "vibrations": "calculated", "log10_prefactor_per_second_at_250_C": 11.9, "notes_on_the_results": {"doubts": ["Its reaction energy is that of a lower form of the product, to which no way was calculated."]}}, "other_reactions": [{"equation": "SiMe₃(NEt₂) → SiMe₃* + NEt₂*", "doubts": ["Some of these results are doubtful; see the notes after them."], "r²SCAN+rVV10": {"reaction_energy_eV": -2.29}, "notes_on_the_results": {"doubts": ["No path was found.", "On its path the molecule comes near its periodic image, so the values include that contact."]}}]}, "SiO₂": {"cell": "1.45 nm², 101 atoms before the gas, 1×1 k-points and 540 eV", "whole_molecule": {"held_by": "1 hydrogen bond between its N and the face's H", "shortest_distances_Å": {"its N to the face's H": 1.59}, "its_most_stretched_bond": "Si–N, by 4%", "bader_charge_of_the_bound_molecule_e": 0.13, "binding_energy_eV": {"r²SCAN+rVV10": -1.06, "rev-vdW-DF2": -0.99, "optB88-vdW": -1.25, "HSE06-D3(BJ)": -1.11, "ωB97M-V": -1.01, "spread": "0.26 eV (25%)"}, "vibrations": "calculated", "desorption": {"log10_prefactor_per_second_at_250_C": 18.8, "log10_rate_constant_per_second": {"r²SCAN+rVV10": [7.2, 9.4, 10.9], "rev-vdW-DF2": [8.0, 10.0, 11.4], "optB88-vdW": [4.9, 7.6, 9.4], "HSE06-D3(BJ)": [6.6, 8.9, 10.5], "ωB97M-V": [7.7, 9.9, 11.3], "spread": [3.1, 2.4, 2.0]}}}, "fastest_reaction_by_r²SCAN+rVV10_at_250_C": {"equation": "O–H* + SiMe₃(NEt₂) → O–SiMe₃* + HNEt₂", "sort": "exchange of its NEt₂ with the face's O–H", "lengths_at_its_top_Å": {"O–H, parting": 2.32, "H–N, forming": 1.02, "Si–O, forming": 1.88}, "reaction_energy_with_the_by_product_in_the_gas_eV": {"r²SCAN+rVV10": -1.03, "rev-vdW-DF2": -0.95, "optB88-vdW": -1.03, "HSE06-D3(BJ)": -1.04, "ωB97M-V": -1.0, "spread": "0.09 eV (9%)"}, "desorption_barrier_of_the_by_product_eV": {"r²SCAN+rVV10": 0.55, "rev-vdW-DF2": 0.51, "optB88-vdW": 0.79, "HSE06-D3(BJ)": 0.64, "ωB97M-V": 0.62, "spread": "0.28 eV (51%)"}, "vibrations": "calculated", "log10_prefactor_per_second_at_250_C": 11.7}}}, "inhibitor_layers": {"Ru(0001)": {"form": "a layer of SiC₇H₁₈N from SiMe₃(NEt₂), held by C–Ru and N–Ru bonds (SiMe₃(NEt₂) → SiC₇H₁₈N* + ½ H₂)", "molecules_in_the_cell": 3, "molecules_per_nm2": 1.9, "height_Å": 5.5, "bonds_to_the_face": {"C–Ru": {"for_each_molecule": 3.0, "mean_Å": 2.31}, "N–Ru": {"for_each_molecule": 0.3, "mean_Å": 2.38}}, "share_of_the_face_hidden_from_above": 0.9, "widest_opening_from_above_Å": 1.5, "widest_opening_with_one_missing_Å": 6.6, "loss_by_heat": {"equation": "C₇H₁₈NSi* → CH₂* + C₆H₁₆NSi*", "doubts": ["Only the scission of one of each molecule's Si–C bonds was searched. Its other bonds may part far sooner.", "Some of these results are doubtful; see the notes after them."], "reaction_energy_eV": {"r²SCAN+rVV10": -0.22, "rev-vdW-DF2": -0.13, "optB88-vdW": 0.03, "spread": "0.25 eV (114%)"}, "vibrations": "calculated and estimated", "log10_rate_of_crossing_its_top_per_molecule_per_second": {"r²SCAN+rVV10": [10.0, 10.6, 11.0], "rev-vdW-DF2": [10.1, 10.6, 11.0], "optB88-vdW": [9.0, 9.7, 10.2], "spread": [1.1, 0.9, 0.8]}, "notes_on_the_results": {"doubts": ["By r²SCAN+rVV10 at 250 °C its product mostly falls back, so its rate of crossing is an upper limit on its decomposing by this path.", "In C₇H₁₈NSi* → CH₂* + C₆H₁₆NSi* nothing was followed to the gas. Its products lie where the path ended, which may be far above their lowest places. So the molecule may decompose nearly as fast as it crosses that top."]}}}, "SiO₂": {"form": "a layer of SiC₃H₉ from SiMe₃(NEt₂), held by Si–O bonds, in place of some of the face's H (SiMe₃(NEt₂) + H* → SiC₃H₉* + C₄H₁₁N)", "molecules_in_the_cell": 4, "molecules_per_nm2": 2.8, "height_Å": 3.1, "bonds_to_the_face": {"Si–O": {"for_each_molecule": 1.0, "mean_Å": 1.67}}, "share_of_the_face_hidden_from_above": 0.79, "widest_opening_from_above_Å": 3.2, "widest_opening_with_one_missing_Å": 5.1, "face's_protons_left_in_the_cell": {"O–H": 2}, "loss_by_heat": {"equation": "C₃H₉OSi* + H* → C₃H₁₀OSi", "doubts": ["Some of these results are doubtful; see the notes after them."], "reaction_energy_with_the_by_product_in_the_gas_eV": {"r²SCAN+rVV10": 2.16, "rev-vdW-DF2": 1.95, "optB88-vdW": 2.2, "HSE06-D3(BJ)": 2.31, "ωB97M-V": 2.17, "spread": "0.36 eV (17%)"}, "vibrations": "calculated and estimated", "log10_rate_per_molecule_per_second": {"r²SCAN+rVV10": [-5.5, -1.4, 1.1], "rev-vdW-DF2": [-3.8, -0.4, 1.8], "optB88-vdW": [-6.0, -1.4, 1.2], "HSE06-D3(BJ)": [-7.2, -2.5, 0.2], "ωB97M-V": [-5.7, -1.7, 0.8], "spread": [3.4, 2.1, 1.6]}, "notes_on_the_results": {"doubts": ["Its top has no imaginary vibration among the atoms that were moved, so it's very flat, or needs more of the face to move.", "A path with a saddle 0.28 eV lower was passed over, for its poorer product or its other stages.", "The step C₃H₉OSi* + H* → C₃H₁₀OSi uses up a cell's 2 remaining acidic H, so by itself it can take at most 2 of its 4 molecules, and only thins the layer.", "The layer is crowded, in that its weakest molecule gains 0.4 eV less than a lone one in r²SCAN+rVV10. Any one molecule's loss can relieve that, so a fast loss may only thin the layer."]}}, "loss_by_H₂": {"equation": "C₃H₉Si* + H₂ → C₃H₁₀Si + H*", "doubts": ["Some of these results are doubtful; see the notes after them."], "reaction_energy_with_the_by_product_in_the_gas_eV": {"rev-vdW-DF2": 1.13, "optB88-vdW": 1.39, "HSE06-D3(BJ)": 1.21, "ωB97M-V": 1.29}, "vibrations": "calculated", "log10_rate_per_molecule_per_second": {"rev-vdW-DF2": [-24.9, -19.4, -15.6], "optB88-vdW": [-25.6, -19.9, -16.1], "HSE06-D3(BJ)": [-25.7, -20.0, -16.2], "ωB97M-V": [-27.4, -21.4, -17.3]}, "notes_on_the_results": {"doubts": ["The layer is crowded, in that its weakest molecule gains 0.4 eV less than a lone one in r²SCAN+rVV10. Any one molecule's loss can relieve that, so a fast loss may only thin the layer."]}}}}, "precursor_on_a_full_layer": {"Ru(0001)": {"note": "These take the layer as given, though r²SCAN+rVV10 doesn't show it to stay at 150 or 250 or 350 °C.", "cell": "1.57 nm², with 181 atoms in the slab and its layer, 2×2 k-points and a cutoff of 510 eV", "not_searched": ["The clean face's reaction Ru(EtCp)₂ → Ru(EtCp)* + EtCp* wasn't searched here."], "whole_molecule": {"held_by": "no bond or hydrogen bond, going by distances", "shortest_distances_Å": {"its H to an inhibitor's H": 2.1}, "height_of_its_Ru_above_the_undisturbed_layer's_highest_heavy_atom_Å": 3.0, "bader_charge_of_the_bound_molecule_e": 0.0, "binding_energy_eV": {"r²SCAN+rVV10": -0.66, "rev-vdW-DF2": -0.55, "optB88-vdW": -0.81, "spread": "0.26 eV (39%)"}, "vibrations": "estimated", "desorption": {"log10_prefactor_per_second_at_250_C": 18.2, "log10_rate_constant_per_second": {"r²SCAN+rVV10": [11.7, 13.0, "at once"], "rev-vdW-DF2": ["at once", "at once", "at once"], "optB88-vdW": [9.9, 11.5, 12.6]}}}, "fastest_reaction_by_r²SCAN+rVV10_at_250_C": {"equation": "Ru(EtCp)₂ → C₁₄H₁₇Ru* + H*, by C–H scission", "doubts": ["Some of these results are doubtful; see the notes after them."], "sort": "scission of one of its C–H bonds", "lengths_at_its_top_Å": {"C–H, parting": 1.59}, "reaction_energy_eV": {"r²SCAN+rVV10": -0.42, "rev-vdW-DF2": 0.0, "optB88-vdW": -0.18, "spread": "0.42 eV (100%)"}, "vibrations": "estimated", "log10_prefactor_per_second_at_250_C": 12.5, "notes_on_the_results": {"doubts": ["By r²SCAN+rVV10 at 250 °C its H could return within a second, so its rate holds only if that H is carried off.", "The search moved inhibitors by up to 1.6 Å across the face, and the energies include that. No barrier to those moves was calculated, so the layer may block more than this shows."]}}}, "SiO₂": {"note": "These take the layer as given, though r²SCAN+rVV10 doesn't show it to stay at 350 °C.", "cell": "1.45 nm², with 149 atoms in the slab and its layer, 1×1 k-points and a cutoff of 540 eV", "whole_molecule": {"held_by": "no bond or hydrogen bond, going by distances", "shortest_distances_Å": {"its H to an inhibitor's H": 2.16}, "height_of_its_Ru_above_the_undisturbed_layer's_highest_heavy_atom_Å": 2.0, "bader_charge_of_the_bound_molecule_e": 0.01, "binding_energy_eV": {"r²SCAN+rVV10": -0.61, "rev-vdW-DF2": -0.53, "optB88-vdW": -0.86, "HSE06-D3(BJ)": -0.65, "ωB97M-V": -0.75, "spread": "0.33 eV (54%)"}, "vibrations": "estimated", "desorption": {"log10_rate_constant_per_second": {"r²SCAN+rVV10": [12.3, "at once", "at once"], "rev-vdW-DF2": ["at once", "at once", "at once"], "optB88-vdW": [9.3, 11.0, 12.2], "HSE06-D3(BJ)": [11.8, "at once", "at once"], "ωB97M-V": [10.6, 12.1, 13.1]}}}}}, "precursor_on_a_layer_with_one_molecule_missing": {"Ru(0001)": {"note": "These take the layer as given, though r²SCAN+rVV10 doesn't show it to stay at 150 or 250 or 350 °C.", "cell": "1.57 nm², with 154 atoms in the slab and its layer, 2×2 k-points and a cutoff of 510 eV", "doubts": ["Some of these results are doubtful; see the notes after them."], "not_searched": ["No further reaction was searched, since in the learned potential the precursor reacts freely with the face itself."], "whole_molecule": {"held_by": "bonding of its Ru to the face's Ru and bonding of its C to the face's Ru", "shortest_distances_Å": {"its Ru to the face's Ru": 2.5, "its C to the face's Ru": 2.15}, "height_of_its_Ru_above_the_undisturbed_layer's_highest_heavy_atom_Å": -2.5, "bader_charge_of_the_bound_molecule_e": -0.48, "binding_energy_eV": {"r²SCAN+rVV10": -2.37, "rev-vdW-DF2": -2.11, "optB88-vdW": -2.33, "spread": "0.26 eV (11%)"}, "vibrations": "estimated", "desorption": {"log10_prefactor_per_second_at_250_C": 18.9, "log10_rate_constant_per_second": {"r²SCAN+rVV10": [-9.1, -3.8, -0.1], "rev-vdW-DF2": [-6.0, -1.2, 2.0], "optB88-vdW": [-8.6, -3.3, 0.2], "spread": [3.1, 2.6, 2.1]}}}, "fastest_reaction_by_r²SCAN+rVV10_at_250_C": {"equation": "Ru(EtCp)₂ → C₁₄H₁₇Ru* + H*, by C–H scission", "doubts": ["Some of these results are doubtful; see the notes after them."], "sort": "scission of one of its C–H bonds", "lengths_at_its_top_Å": {"C–H, parting": 1.45}, "reaction_energy_eV": {"r²SCAN+rVV10": -2.36, "rev-vdW-DF2": -1.98, "optB88-vdW": -2.02, "spread": "0.38 eV (16%)"}, "vibrations": "estimated", "log10_prefactor_per_second_at_250_C": 12.1, "notes_on_the_results": {"doubts": ["By r²SCAN+rVV10 at 250 °C its H could return within a second, so its rate holds only if that H is carried off.", "Its saddle wasn't followed down to the reactants and the products.", "The search moved inhibitors by up to 2.4 Å across the face, and the energies include that. No barrier to those moves was calculated, so the layer may block more than this shows."]}}, "notes_on_the_results": {"doubts": ["The search moved inhibitors by up to 1.5 Å across the face, and the energies include that. No barrier to those moves was calculated, so the layer may block more than this shows."]}}, "SiO₂": {"note": "These take the layer as given, though r²SCAN+rVV10 doesn't show it to stay at 350 °C.", "cell": "1.45 nm², with 137 atoms in the slab and its layer, 1×1 k-points and a cutoff of 540 eV", "whole_molecule": {"held_by": "no bond or hydrogen bond, going by distances", "shortest_distances_Å": {"its C to an inhibitor's H": 2.55}, "height_of_its_Ru_above_the_undisturbed_layer's_highest_heavy_atom_Å": 1.2, "bader_charge_of_the_bound_molecule_e": 0.01, "binding_energy_eV": {"r²SCAN+rVV10": -0.82, "rev-vdW-DF2": -0.75, "optB88-vdW": -1.1, "HSE06-D3(BJ)": -0.92, "ωB97M-V": -0.94, "spread": "0.35 eV (43%)"}, "vibrations": "estimated", "desorption": {"log10_prefactor_per_second_at_250_C": 18.2, "log10_rate_constant_per_second": {"r²SCAN+rVV10": [9.8, 11.4, 12.5], "rev-vdW-DF2": [10.7, 12.1, 13.1], "optB88-vdW": [6.5, 8.8, 10.3], "HSE06-D3(BJ)": [8.6, 10.5, 11.7], "ωB97M-V": [8.4, 10.3, 11.6], "spread": [4.2, 3.3, 2.8]}}}, "fastest_reaction_by_r²SCAN+rVV10_at_250_C": {"equation": "O–H* + Ru(EtCp)₂ → O–Ru(EtCp)* + EtCpH", "sort": "exchange of its EtCp with the face's O–H", "lengths_at_its_top_Å": {"O–H, parting": 1.25, "H–C, forming": 1.36, "Ru–O, forming": 2.21}, "reaction_energy_with_the_by_product_in_the_gas_eV": {"r²SCAN+rVV10": 1.99, "rev-vdW-DF2": 1.96, "optB88-vdW": 1.64, "HSE06-D3(BJ)": 2.01, "ωB97M-V": 2.01, "spread": "0.37 eV (19%)"}, "desorption_barrier_of_the_by_product_eV": {"r²SCAN+rVV10": 1.25, "rev-vdW-DF2": 1.09, "optB88-vdW": 1.26, "HSE06-D3(BJ)": 0.99, "ωB97M-V": 1.13, "spread": "0.27 eV (22%)"}, "vibrations": "estimated", "log10_prefactor_per_second_at_250_C": 12.3}}}, "comparison": {"about": "These are calculated steps on ideal slabs, and no forecast of whether or where a film grows, even where the methods agree. A rule that we built on such steps called 22 of 50 published cases of selective deposition rightly (44%), where always saying “no selectivity” gets 25. What follows comes from the same states as the rates above. The precursor's uptake is how often an empty site gains it for at least a second. Where the bound molecule stays that long, every collision is assumed to count, less any that a calculated saddle before that state turns back. Otherwise it's the collisions times the chance of its likeliest reaction that leaves its central atom there. It has a range where a product can fall back or carry that atom off, or where the whole molecule, if it ignored its neighbours, would fill most sites but leaves within a second, as the further step that uses that state up takes a second or no time. Where r²SCAN+rVV10 has a by-product leave within that second, its calculated exit is the further step, and gives no range. By our own criterion the inhibitor stays where a lone molecule takes the layer's form within 100 s at 100 Pa, and then can't return to the gas within a second. A form that loses an H to a metal, or an acidic one to a bare metallic nitride's N or a metal's adsorbed O (whose hop to the metal is assumed), stays instead unless it's over 0.2 eV uphill in free energy, with that H adsorbed or gone as H₂ at 0.1 Pa, and always where we lack the H's energy. The layer is then taken to be complete, unless heat removes one of its molecules, or takes one over the top of a scission on a metal (other than a β hydrogen's), within a second, which may only thin it, and the precursor then has no rate. Nor has it where a form that wouldn't last crosses such a top, or loses one of two fragments other than H, sooner than it returns to the gas. Otherwise, where no form stays the surface is taken to be clean, though a few molecules may still break there, and where only another form does, whose layer wasn't calculated, the precursor has no rate. A layer is full by our own cut-off on what a further molecule gains, and a missing molecule's site is as it was before the inhibitor came. Further bonds, cross-links and reactions of a molecule's leftover ligands are left out, and only a few sorts of loss were searched. A form that has given off a by-product is assumed not to return, though on a hydroxylated oxide it might, by taking a neighbouring OH's proton.", "the_inhibitor's_fate": {"Ru(0001)": {"note": "These leave out a possible way of decomposing, which wasn't searched.", "r²SCAN+rVV10": ["thins or decomposes", "thins or decomposes", "thins or decomposes"], "rev-vdW-DF2": ["thins or decomposes", "thins or decomposes", "thins or decomposes"], "optB88-vdW": ["thins or decomposes", "thins or decomposes", "thins or decomposes"]}, "SiO₂": {"r²SCAN+rVV10": ["stays", "stays", "is thinned by heat"], "rev-vdW-DF2": ["stays", "stays", "is thinned by heat"], "optB88-vdW": ["stays", "stays", "is thinned by heat"], "HSE06-D3(BJ)": ["stays", "stays", "is thinned by heat"], "ωB97M-V": ["stays", "stays", "is thinned by heat"]}}, "at_250_C": {"the inhibitor": "By r²SCAN+rVV10, on Ru(0001) the inhibitor thins or decomposes, and on SiO₂ it stays. On Ru(0001) heat breaks up a better-held molecule of the layer in very roughly 10^-11 s (C₇H₁₈NSi* → CH₂* + C₆H₁₆NSi*, -0.2 eV), though its fragments may rejoin. What that leaves can differ from the calculated gap. On SiO₂ heat removes a better-held molecule of the layer in very roughly 10^1 s (C₃H₉OSi* + H* → C₃H₁₀OSi, +2.2 eV), but that uses up the acidic H, and so only thins it. What that leaves can differ from the calculated gap. On SiO₂ one more molecule would still lower the free energy, by about 0.5 eV. On SiO₂ our full layer is denser than most measured trimethylsilyl layers on silica, so a real one may block far less."}}, "run_times": {"about": "Measured hours of all the calculations that this pair draws on, most of which other records share. A card is a GPU.", "programs": ["dft", "dft", "PET-MAD-S 1.6.0", "dft-python", "simple-dftd3 1.7"], "r²SCAN+rVV10": {"core_hours": 2610.36, "card_hours": 0.26}, "rev-vdW-DF2": {"core_hours": 220.73}, "optB88-vdW": {"core_hours": 261.08}, "HSE06-D3(BJ)": {"core_hours": 40.13, "card_hours": 0.06}, "ωB97M-V": {"core_hours": 128.1, "card_hours": 0.12}, "searches, and other runs": {"core_hours": 626.75, "card_hours": 0.2}}}